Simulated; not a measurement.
{"formula": "Ra2MnThO6", "space_group": "Fm-3m", "property": "effective masses", "method": {"name": "r²SCAN+U without spin–orbit coupling or phonons, as the bare bands' conductivity masses, averaged over each edge's carriers at 300 K", "program": "The DFT code and BoltzTraP2 26.3.1", "known_error": "We have no test on magnets or on bands as narrow as its electrons', whose masses depend strongly on the functional and the U, and whose real carriers often hop as small polarons."}, "notes": ["The distance to the next band is the least at one k-point, among the states within 0.1 eV of the edge.", "The masses are averaged over magnetic domains.", "The moments are held in their order, which a real crystal may have lost at 300 K. Another order, even of nearly the same energy, can halve or double a heavy mass.", "These masses can depend strongly on the U, and with the same U two codes differed by a quarter in one of our tests. Real carriers in such a crystal may hop as small polarons, which are left out.", "In reality an actinide's 5f bands are much changed by spin–orbit coupling and by correlation, which are left out, so the figures for any edge that is made of them are only a rough guide.", "The remaining notes are on the crystal's structure and ground state.", "Nearly all the compounds of Ra from which the hull is built are copies of like elements' compounds, so a missing competing phase is likelier than usual.", "In our tests on oxides, the gap in r²SCAN with a U missed measured ones by 0.5 eV on average, and was about as often too wide as too narrow.", "With spin–orbit coupling a gap in r²SCAN+U is usually too narrow, so it needn't be nearer the real one than the gap without.", "r²SCAN+U can choose the wrong magnetic order, or give one to a crystal that really has none."], "structure": {"cell": {"a": 8.485}, "sites": [["Ra", "8c", 0.25, 0.25, 0.25], ["Mn", "4a", 0, 0, 0], ["Th", "4b", 0.5, 0.5, 0.5], ["O", "24e", 0.2297, 0, 0]], "relaxed_in": "r²SCAN+U (U = 1.7 eV on Mn)", "starting_structure": "a guess, made by putting other elements into another crystal's structure, with its cell estimated from like compounds, by learned potentials and a fit to DFT's volumes"}, "values": {"electron_mass_mₑ": 5.0, "electron_density_of_states_mass_mₑ": 14, "effective_density_of_conduction_states_at_300_K_per_cm3": 1.3e+21, "distance_to_the_next_conduction_band_of_its_spin_eV": 0.0, "hole_mass_mₑ": 1.9, "hole_density_of_states_mass_mₑ": 9.7, "effective_density_of_valence_states_at_300_K_per_cm3": 7.5e+20, "distance_to_the_next_valence_band_of_its_spin_eV": 0.0}, "ground_state": {"method": "r²SCAN+U", "program": "dft", "energy_above_hull_meV_per_atom": 40, "magnetic_order": "antiferromagnetic"}, "notes_on_the_results": {"notes": ["Two bands of one spin meet at the conduction bottom, to within 5 meV.", "The magnetic cell is twice as large as the crystal's primitive cell. That folds the bands, so the next band can be the same one, brought from another wavevector."]}, "run_times": {"this_property": ["r²SCAN+U single point with band energies, 7 runs (20 atoms, 256 k-points, spin-polarised): from 47 s (bands at 2 k-points) to 6.3 min (bands at 320 k-points) on 16 vCPUs, summing to 18 min.", "BoltzTraP2, band interpolation and Boltzmann transport (20 atoms, 16 bands, 543 irreducible k-points): 23 s on 4 vCPUs (AMD EPYC).", "Together these used 4.7 vCPU-hours."]}}